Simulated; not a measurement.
{"formula": "CaZrS3", "space_group": "Pnma", "property": "point defect", "of": {"defect": "Cl on S's site", "site": ["S", "4c", 0.4648, 0.25, 0.6253]}, "method": {"name": "r²SCAN supercell at one k-point, searched from several starting structures in PBEsol, corrected for its size, and set against HSE06's band edges", "program": "VASP 6.6.1, with our DFT code for the band edges and the permittivity, and pydefect 0.10.1 for the correction"}, "notes": ["Charges from +1 to −1 were calculated, in a supercell of 60 atoms whose images lie 9.6 Å apart. There, at one mean-value k-point, away from Γ, VASP relaxed eleven defect structures with PBEsol, and then, with r²SCAN, the best at each charge that the defect held. A relaxation stops, often at its first step in the second functional, once it is predicted to gain under 4 meV more in the first or 8 meV in the second, and that gain is counted. One that runs out of steps may have up to 50 meV left. The size correction (after Kumagai and Oba) uses a static permittivity of 45 to 46 by axis. Of two sites it is on the one that is lowest at a charge of +1, by 0.13 eV in PBEsol. Its other charges were started only there, and on another site its levels may differ.", "Only the nearest neighbours are listed, so longer bonds may be left out.", "The remaining notes are on the crystal's structure and ground state.", "The gap in r²SCAN is typically 20 to 30% too narrow, by our tests."], "caution": "Some of these results are doubtful; see the notes after them.", "structure": {"cell": {"a": 7.056, "b": 9.623, "c": 6.556}, "sites": [["Ca", "4c", 0.0921, 0.25, 0.4671], ["Zr", "4a", 0, 0, 0], ["S", "4c", 0.4648, 0.25, 0.6253], ["S", "8d", 0.1904, 0.5635, 0.683]], "relaxed_in": "r²SCAN", "starting_structure": "a calculated one from the Materials Project"}, "values": {"host_band_gap_eV": 2.03, "stable_charges": [1, 0], "transition_levels": [{"charges": "+1/0", "above_valence_band_eV": 2.02, "below_conduction_band_eV": 0.0, "kind": "shallow donor"}], "formation_energy_with_fermi_level_at_valence_band_top_eV": {"+1": -1.31, "0": 0.72}, "formation_energy_with_fermi_level_in_mid_gap_eV": -0.29, "growth_for_these_energies": {"favours_the_defect": "most", "chemical_potentials_from_elements_at_0_K_eV": {"Cl": -2.32, "S": -1.36}, "in_equilibrium_with": ["the phases into which the crystal would decompose, in its place", "solid ZrS₂ from the Materials Project", "solid Ca₆ZrS₈ from our own calculations", "solid CaCl₂ from the Materials Project", "solid CaZr₄S₈ (structure by analogy)"]}}, "ground_state": {"method": "r²SCAN", "program": "our DFT code", "energy_above_hull_meV_per_atom": 29, "magnetic_order": "none"}, "notes_on_the_results": {"notes": ["Aligned by the mean electrostatic potential, HSE06's valence-band top lies 0.33 eV below r²SCAN's, and its conduction-band bottom 0.15 eV above r²SCAN's, whose gap is 1.55 eV with the supercell's settings. Unless it is said below, a deep level stays put while those edges move, so its depth changes by that edge's shift.", "The level (+1/0) is shallow: no deeper state of its electron was found by a search that began in PBEsol, and a hydrogen-like model with a calculated band mass of 0.53 free-electron masses binds it by under 0.01 eV.", "At a charge of +1, it has 2 Zr at 2.76 Å and 2 Ca at 2.87 Å, where S had 2 Zr at 2.55 Å and 2 Ca at 2.82 Å.", "These energies put the crystal 29 meV per atom above its competing phases of other formulas, which is within the functional's error, so it is taken as level with them, which narrows the chemical potentials' range or fixes them.", "At a charge of −1 the extra electrons spread widely from each of the search's usual starting structures that settled in PBEsol, whose conduction band lies too low. So four distorted starting structures were relaxed again at a k-point where that band lies 0.21 eV higher. None gave a settled structure with those electrons localised in the gap. A DX centre isn't ruled out.", "Cl₂ is taken as no richer than at 1000 K and 1 bar, and all else is at 0 K. With the Fermi level less than 1.31 eV above the valence-band top its energy is below zero, so it would form until it had pushed the Fermi level back."], "on_the_method": {"known_error": "Twenty donors' levels were 0.15 eV from measured ones on average, but the seven deeper than 0.1 eV were 0.4 off and the worst 1.4; formation energies were 0.5 eV off for Schottky and Frenkel pairs, nearly all in halides, and a like calculation of neutral oxygen vacancies was 0.8 eV off."}}, "run_times": {"this_property": ["Our DFT code, r²SCAN single point (20 atoms, 24 k-points): 12 s on 4 vCPUs (AMD EPYC).", "Our DFT code, HSE06 single point with band energies (20 atoms, 24 k-points, bands at 5 k-points): 3.0 min on 16 vCPUs (AMD EPYC).", "Our DFT code, r²SCAN single point with band energies (20 atoms, 54 k-points, bands at 4 k-points): 20 s on 4 vCPUs (AMD EPYC).", "Our DFT code, r²SCAN DFPT Γ-point phonons, permittivity and Born charges with their ground state (20 atoms, 36 k-points, 210-point k-mesh for the density and further k-points of its own for the field's response): 2.6 min on 16 vCPUs (AMD EPYC).", "pydefect, finite-size charge corrections, 11 runs: 2 s each on 4 vCPUs (Intel Xeon), summing to 22 s.", "Its runs, timed or not, include those on the perfect crystal, and any on an element, but not those behind its hull of competing phases."]}}